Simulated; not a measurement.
{"material": "amorphous SiO₂/largely crystalline HfO₂ with an oxide layer of 75% Nb and 25% Ac", "family": "dipole layers between amorphous silica and largely crystalline hafnia", "design": {"dopant": "Ac", "codopant": "Nb", "share": 75}, "added_cations_1e14_per_cm2": {"Ac": 1.81, "Nb": 5.44}, "method": "Learned potentials made this structure. NEP89 quenched the two films, and PET-MAD relaxed them, and then, with every mass set to 25 u, melted the middle of the stack at 5000 K, held it at 3200 K for 4.5 ps, cooled it to 1400 K in 9 ps and then to 100 K, and relaxed it. r²SCAN at 500 eV (PAW, Γ point, dipole correction) then relaxed it for up to 12 steps, towards 0.12 eV/Å. Atoms tagged 0 stayed where the potentials put them, and those tagged 2 moved as one body. The undoped stacks' and crystalline oxides' values were calculated beforehand in the DFT code, with the same PAW files. A threshold shift is the vacuum step of a blank, which is the same stack with a layer of HfO₂, less this stack's.", "check_against_measurements": "This method missed its check: for six elements, differences between mean shifts were 0.32 V off, where 0.25 was allowed and predicting no change gives 0.44. That supports a large change's direction, and not its size. The other quantities are unchecked. No measured shift was compared for Ac. No measured shift was compared for Nb.", "limits": "There is no silicon channel, gate metal or fixed charge, and the layer was put at the interface by hand. The potentials have no explicit long-range electrostatics. PET-MAD's energies favour large dipoles more than r²SCAN's do, so it probably exaggerates differences between layers. The slab's free faces can set its gap. The melt's height is fixed by an assumed volume for each oxide, which the added thickness mostly repeats.", "note": "This is one small glass. Its step scatters from glass to glass by 0.6 to 1.2 V, depending on the layer, so only the mean of many is a prediction. A state's shares are as the DFT code divides it among the atoms, and another division would give other shares.", "zero_of_the_shifts": "The blank only adds HfO₂ to HfO₂, which should shift nothing, yet its vacuum step lies 0.26 ± 0.05 V from that of the stack with no layer, for an unknown cause. So the zero of these shifts is unsure by about that much, and those from the blank were mostly more negative than the measured ones. This layer's mean shift is negative from the blank and positive from the stack with no layer, so the calculation doesn't show which way it moves a threshold.", "threshold_shift_of_all_cells_V": {"mean": -0.181, "standard_error": 0.074, "cells": 128, "mean_from_the_stack_with_no_layer": 0.084}, "r2SCAN": {"vacuum_step_hafnia_less_silica_eV": -0.44, "slab_gap_eV": 3.485, "highest_filled_state_shares": {"O": 0.96, "Si": 0.0, "Hf": 0.02, "Nb": 0.02, "Ac": 0.0}, "lowest_empty_state_shares": {"O": 0.36, "Si": 0.0, "Hf": 0.06, "Nb": 0.58, "Ac": 0.01}, "threshold_shift_V": -0.334, "largest_force_left_eV_per_angstrom": 0.288, "dopants": {"Ac": {"effective_coordination_number": 5.94, "oxygen_bond_angstrom": 2.544, "share_of_its_oxygens_on_Si": 0.08, "share_of_its_oxygens_on_Hf": 0.38}, "Nb": {"effective_coordination_number": 4.62, "oxygen_bond_angstrom": 1.912, "share_of_its_oxygens_on_Si": 0.22, "share_of_its_oxygens_on_Hf": 0.52}}, "Si_O_Si_bridges": 45, "oxygens_on_one_Si": 6, "O_O_bonds": 0}, "structure_from_the_learned_potentials": {"cell_angstrom": [10.5, 10.5, 30.0], "elements": "O O O O O O Si O O O O Si O Si O O O O O O Si Si O O O Si O O Si Si O O Si O O O Si Si O O O Si O Si O Si O O O O O Si Si Si O O Si Si O Si O Si O Si O O O Si O O O Si O O O Hf O O O Hf Hf Hf O O O Hf Hf O O O O O O O O O O O Hf O O Hf O Hf O Hf O O Hf Hf O O Hf O O Hf Hf Hf O O O O O Hf Hf Hf O O O O O O Hf O O O Hf Hf O O Hf Hf O O Nb Nb O O O O Nb O O Ac O O Nb O O O O O O O O Ac Nb O O Nb", "tags": "10001101011011010100010001101011110100110100101110011000110110110010001012112222121121221212222111111221211221212112211222212111121221121112221211111111111111111111111111", "positions_angstrom": [[10.427, 5.296, 12.51], [0.661, 9.747, 8.233], [6.392, 0.08, 5.968], [7.056, 6.276, 7.858], [8.92, 0.986, 11.726], [6.519, 4.427, 9.655], [3.548, 4.322, 8.48], [7.162, 7.696, 16.494], [1.014, 5.761, 5.61], [2.175, 8.816, 10.389], [6.199, 7.621, 13.076], [2.032, 4.522, 5.909], [3.708, 6.899, 11.645], [6.348, 9.303, 9.969], [0.21, 8.219, 6.115], [8.463, 2.09, 9.496], [8.786, 9.761, 6.958], [3.578, 5.402, 9.653], [6.623, 9.384, 8.382], [3.448, 2.837, 9.127], [7.683, 5.137, 8.789], [3.548, 8.501, 11.167], [4.848, 4.446, 7.51], [6.923, 8.059, 6.033], [3.56, 4.6, 5.257], [10.324, 6.059, 9.573], [4.86, 4.413, 11.781], [0.083, 6.417, 8.021], [1.623, 10.079, 9.503], [8.781, 2.547, 7.982], [7.172, 8.082, 10.688], [2.365, 4.564, 11.95], [0.848, 8.297, 14.855], [3.674, 9.103, 12.668], [0.452, 0.403, 5.855], [0.347, 2.756, 11.809], [10.4, 6.648, 6.411], [6.131, 1.59, 6.535], [0.612, 4.702, 10.021], [8.786, 7.391, 12.636], [1.228, 3.154, 5.46], [0.787, 4.264, 11.594], [7.602, 1.926, 7.095], [0.953, 1.858, 6.421], [0.154, 7.169, 10.727], [5.069, 4.354, 5.904], [8.738, 5.806, 9.799], [4.799, 8.932, 10.254], [6.922, 2.759, 11.59], [2.431, 1.623, 7.03], [10.278, 2.245, 7.475], [0.04, 1.149, 11.73], [7.721, 1.523, 10.824], [3.51, 1.493, 8.223], [5.62, 2.829, 5.584], [5.017, 1.381, 7.689], [7.331, 7.153, 12.02], [6.413, 4.262, 11.257], [8.871, 6.285, 5.925], [3.598, 5.327, 11.252], [0.756, 0.618, 10.37], [7.275, 6.494, 6.266], [7.134, 5.532, 11.929], [10.291, 6.916, 12.314], [2.263, 4.556, 7.521], [8.531, 4.134, 7.85], [6.699, 0.288, 10.56], [10.399, 9.663, 6.787], [6.222, 5.468, 5.511], [3.064, 0.186, 9.032], [0.737, 7.72, 13.327], [7.186, 9.444, 6.847], [9.282, 5.698, 16.177], [4.068, 10.293, 24.731], [4.343, 9.329, 20.785], [9.263, 8.093, 20.547], [9.304, 2.647, 22.729], [7.564, 7.853, 24.685], [7.57, 10.296, 24.733], [5.815, 3.894, 24.313], [5.855, 2.68, 20.606], [7.567, 1.236, 23.208], [2.891, 1.576, 15.851], [7.61, 3.925, 20.783], [4.066, 2.6, 24.68], [0.306, 0.33, 19.179], [4.07, 6.481, 23.207], [9.317, 0.117, 22.919], [2.346, 0.229, 19.757], [4.065, 5.044, 24.739], [0.448, 9.229, 20.568], [2.31, 2.64, 22.728], [0.57, 5.04, 24.743], [9.312, 7.894, 22.728], [5.819, 0.118, 22.916], [4.24, 4.43, 16.759], [5.743, 2.35, 15.889], [7.604, 6.717, 21.019], [2.249, 2.481, 20.462], [7.633, 9.361, 20.944], [9.136, 1.633, 19.021], [5.82, 9.146, 24.305], [5.813, 2.644, 22.725], [4.051, 5.895, 19.319], [7.565, 5.045, 24.743], [9.418, 2.948, 20.632], [3.892, 6.199, 14.498], [0.56, 2.598, 24.684], [9.314, 3.895, 24.318], [5.922, 8.191, 20.657], [5.819, 5.365, 22.923], [4.103, 1.836, 21.124], [7.567, 6.484, 23.213], [4.39, 6.686, 21.093], [3.902, 6.848, 17.434], [2.321, 9.143, 24.306], [0.571, 6.478, 23.21], [5.317, 8.307, 17.343], [5.479, 4.388, 19.561], [2.326, 7.89, 22.721], [7.56, 2.602, 24.686], [4.074, 7.851, 24.679], [9.318, 5.368, 22.931], [2.466, 8.785, 20.716], [4.067, 1.232, 23.206], [0.933, 5.41, 19.745], [2.782, 4.448, 19.924], [9.086, 9.619, 18.876], [0.438, 1.435, 21.076], [0.576, 7.849, 24.677], [7.518, 1.396, 21.08], [2.319, 5.362, 22.92], [9.318, 9.147, 24.311], [6.364, 9.463, 18.776], [8.956, 6.997, 18.718], [0.568, 10.29, 24.736], [7.522, 5.333, 19.342], [2.899, 0.764, 17.706], [6.47, 1.745, 18.847], [2.315, 0.114, 22.917], [0.566, 1.23, 23.21], [2.316, 3.894, 24.313], [1.242, 2.323, 18.664], [5.82, 7.893, 22.721], [5.523, 3.17, 17.47], [8.913, 7.328, 16.779], [1.821, 9.558, 14.877], [1.593, 7.152, 15.719], [9.912, 8.485, 15.612], [7.153, 4.241, 17.644], [7.603, 0.234, 19.445], [5.93, 6.93, 18.972], [4.023, 9.709, 17.615], [4.017, 3.28, 14.379], [4.047, 2.316, 18.451], [1.408, 5.268, 17.702], [4.513, 7.825, 13.873], [4.954, 8.715, 15.344], [0.507, 0.277, 12.957], [0.172, 6.649, 21.077], [2.626, 1.838, 13.294], [9.536, 4.518, 19.185], [1.978, 4.324, 15.255], [1.044, 10.493, 17.424], [2.305, 7.128, 19.593], [10.298, 3.459, 16.878], [2.612, 5.699, 16.301], [0.665, 3.889, 21.014], [0.148, 1.95, 15.15], [1.543, 0.95, 14.501]]}, "structure_after_r2SCAN": {"cell_angstrom": [10.5, 10.5, 30.0], "elements": "O O O O O O Si O O O O Si O Si O O O O O O Si Si O O O Si O O Si Si O O Si O O O Si Si O O O Si O Si O Si O O O O O Si Si Si O O Si Si O Si O Si O Si O O O Si O O O Si O O O Hf O O O Hf Hf Hf O O O Hf Hf O O O O O O O O O O O Hf O O Hf O Hf O Hf O O Hf Hf O O Hf O O Hf Hf Hf O O O O O Hf Hf Hf O O O O O O Hf O O O Hf Hf O O Hf Hf O O Nb Nb O O O O Nb O O Ac O O Nb O O O O O O O O Ac Nb O O Nb", "tags": "10001101011011010100010001101011110100110100101110011000110110110010001012112222121121221212222111111221211221212112211222212111121221121112221211111111111111111111111111", "positions_angstrom": [[10.553, 5.395, 12.533], [0.661, 9.747, 8.233], [6.392, 0.08, 5.968], [7.056, 6.276, 7.858], [8.989, 0.989, 11.747], [6.537, 4.427, 9.664], [3.548, 4.322, 8.48], [7.735, 8.242, 16.632], [1.014, 5.761, 5.61], [2.238, 8.838, 10.445], [6.261, 7.688, 13.011], [2.032, 4.522, 5.909], [3.744, 6.881, 11.668], [6.399, 9.295, 9.986], [0.21, 8.219, 6.115], [8.498, 2.077, 9.495], [8.786, 9.761, 6.958], [3.629, 5.398, 9.65], [6.623, 9.384, 8.382], [3.448, 2.837, 9.127], [7.683, 5.137, 8.789], [3.614, 8.496, 11.246], [4.848, 4.446, 7.51], [6.923, 8.059, 6.033], [3.56, 4.6, 5.257], [10.332, 6.088, 9.58], [4.942, 4.427, 11.78], [0.083, 6.417, 8.021], [1.639, 10.063, 9.529], [8.781, 2.547, 7.982], [7.273, 8.078, 10.645], [2.425, 4.564, 11.915], [1.405, 8.436, 14.712], [3.778, 9.047, 12.753], [0.452, 0.403, 5.855], [0.346, 2.831, 11.777], [10.4, 6.648, 6.411], [6.131, 1.59, 6.535], [0.641, 4.752, 10.024], [8.882, 7.45, 12.636], [1.228, 3.154, 5.46], [0.847, 4.326, 11.594], [7.602, 1.926, 7.095], [0.953, 1.858, 6.421], [0.171, 7.227, 10.699], [5.069, 4.354, 5.904], [8.751, 5.81, 9.785], [4.858, 8.933, 10.31], [7.019, 2.783, 11.602], [2.431, 1.623, 7.03], [10.278, 2.245, 7.475], [0.103, 1.213, 11.757], [7.786, 1.518, 10.843], [3.51, 1.493, 8.223], [5.62, 2.829, 5.584], [5.017, 1.381, 7.689], [7.416, 7.188, 12.017], [6.494, 4.288, 11.271], [8.871, 6.285, 5.925], [3.667, 5.322, 11.257], [0.783, 0.61, 10.401], [7.275, 6.494, 6.266], [7.243, 5.551, 11.93], [10.402, 7.014, 12.314], [2.263, 4.556, 7.521], [8.531, 4.134, 7.85], [6.768, 0.282, 10.573], [10.399, 9.663, 6.787], [6.222, 5.468, 5.511], [3.064, 0.186, 9.032], [0.895, 7.86, 13.26], [7.186, 9.444, 6.847], [9.494, 5.932, 16.318], [4.579, 10.701, 24.853], [4.834, 9.692, 20.932], [9.751, 8.464, 20.682], [9.815, 3.054, 22.851], [8.075, 8.261, 24.807], [8.081, 10.703, 24.856], [6.326, 4.302, 24.435], [6.364, 3.057, 20.761], [8.078, 1.643, 23.33], [3.15, 1.769, 15.874], [8.112, 4.296, 20.894], [4.576, 3.008, 24.802], [0.775, 0.66, 19.31], [4.581, 6.888, 23.33], [9.828, 0.524, 23.042], [2.841, 0.57, 19.838], [4.575, 5.451, 24.861], [0.925, 9.615, 20.749], [2.821, 3.048, 22.85], [1.081, 5.448, 24.865], [9.823, 8.302, 22.85], [6.33, 0.525, 23.038], [4.601, 4.684, 16.879], [6.132, 2.58, 16.082], [8.095, 7.096, 21.126], [2.756, 2.862, 20.482], [8.105, 9.741, 21.098], [9.594, 1.968, 19.15], [6.33, 9.553, 24.428], [6.324, 3.051, 22.847], [4.522, 6.278, 19.444], [8.076, 5.453, 24.865], [9.928, 3.312, 20.742], [4.526, 5.973, 14.506], [1.071, 3.006, 24.806], [9.825, 4.303, 24.44], [6.407, 8.554, 20.765], [6.33, 5.772, 23.046], [4.591, 2.253, 21.235], [8.078, 6.891, 23.335], [4.901, 7.044, 21.217], [4.359, 7.147, 17.535], [2.832, 9.55, 24.428], [1.082, 6.885, 23.333], [5.811, 8.591, 17.396], [5.909, 4.726, 19.713], [2.837, 8.297, 22.843], [8.07, 3.01, 24.808], [4.585, 8.259, 24.801], [9.829, 5.776, 23.053], [2.95, 9.179, 20.844], [4.578, 1.639, 23.328], [1.366, 5.825, 19.778], [3.2, 4.825, 19.84], [9.554, 9.949, 19.037], [0.958, 1.83, 21.176], [1.086, 8.256, 24.8], [8.024, 1.77, 21.212], [2.83, 5.77, 23.043], [9.829, 9.554, 24.433], [6.831, 9.81, 18.914], [9.498, 7.317, 18.848], [1.079, 10.697, 24.859], [7.993, 5.672, 19.45], [3.332, 1.026, 17.746], [6.891, 2.085, 19.002], [2.826, 0.522, 23.039], [1.077, 1.638, 23.332], [2.827, 4.302, 24.436], [1.687, 2.618, 18.718], [6.331, 8.3, 22.843], [5.928, 3.444, 17.632], [9.418, 7.595, 16.91], [2.129, 9.84, 14.781], [2.646, 7.438, 15.134], [10.677, 8.435, 15.762], [7.538, 4.545, 17.8], [8.068, 0.575, 19.593], [6.417, 7.272, 19.059], [4.587, 10.071, 17.567], [4.382, 3.385, 14.468], [4.414, 2.607, 18.558], [1.759, 5.877, 17.664], [4.643, 7.758, 14.002], [5.302, 8.646, 15.392], [0.642, 0.474, 13.035], [0.661, 7.012, 21.179], [2.768, 2.154, 13.334], [10.003, 4.847, 19.262], [2.317, 4.539, 15.467], [1.511, 10.686, 17.587], [2.8, 7.522, 19.731], [10.688, 3.751, 16.956], [3.123, 5.915, 16.361], [1.179, 4.279, 21.05], [0.347, 2.162, 15.242], [1.743, 1.216, 14.522]]}, "run_times": ["melt and quench of 2 cells with the learned potential PET-MAD, 64 runs (170 atoms): 3,037 to 6,193 s each on 4 vCPUs (AMD EPYC, Intel Xeon).", "r²SCAN relaxation, 128 runs (170 atoms): 350 to 2,711 s each on 16 vCPUs (AMD EPYC, Intel Xeon).", "HSE06 single point, 4 runs (170 atoms): 1,071 to 3,193 s each on 16 vCPUs (AMD EPYC, Intel Xeon)."]}